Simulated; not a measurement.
{"formula": "CuPd3F9", "space_group": "Cc", "property": "relaxed structure and formation energy", "method": {"name": "r²SCAN+U (U = 3 eV on Cu)", "program": "dft", "known_error": "On oxides, oxysalts and halides of mono- and divalent Cu in our tests, each left out of the fit of its elements' energies, it missed measured formation enthalpies by 0.02 eV per atom on average. Its competing phases and elements may have used any of our builds. Put on one zero, their energies agreed within 0.13 meV per atom in nine of ten, but about one magnetic run in fifty ended in another state."}, "notes": ["The hull is built from a list of measured and predicted phases of these elements, in the same method. Most of those were relaxed by a learned potential and then loosely by DFT, which in a few left the potential's cell as it was.", "The energies of the metals with a U, and of O₂, F₂ and Cl₂, each have a shift that is fitted to measured formation enthalpies.", "A label such as Pd1 counts that element's sites, in the structure's order.", "The formation energy is relative to Cu's fitted energy, fcc Pd (ferromagnetic in r²SCAN, unlike the real metal; the moments lower that metal by about 10 meV per Pd atom) and F₂'s fitted energy.", "Our list of phases has no other structure of this formula, so none was compared.", "Its gap is called direct or indirect in the zone of the magnetic cell, which is twice as large as the crystal's primitive cell and folds its bands.", "r²SCAN+U can choose the wrong magnetic order, or give one to a crystal that really has none.", "Where Cu is beyond divalent, the gap and the moments can be false: r²SCAN with a U gave both to LaCuO₃, whose films are paramagnetic metals (Wang et al., arXiv:2504.07369, 2025)."], "caution": "Some of these results are doubtful; see the notes after them.", "structure": {"cell": {"a": 10.503, "b": 7.249, "c": 10.279, "beta": 103.6}, "sites": [["Cu", "4a", 0, 0.0173, 0], ["Pd", "4a", 0.0084, 0.3334, 0.2431], ["Pd", "4a", 0.1965, 0.2543, 0.8118], ["Pd", "4a", 0.3609, 0.2908, 0.1721], ["F", "4a", 0.0542, 0.1571, 0.6584], ["F", "4a", 0.0692, 0.1379, 0.3865], ["F", "4a", 0.0915, 0.4601, 0.8611], ["F", "4a", 0.173, 0.2465, 0.1619], ["F", "4a", 0.3185, 0.0711, 0.7786], ["F", "4a", 0.3312, 0.3245, 0.9704], ["F", "4a", 0.4102, 0.3138, 0.3702], ["F", "4a", 0.4161, 0.3618, 0.6222], ["F", "4a", 0.4624, 0.0044, 0.1015]], "relaxed_in": "r²SCAN+U (U = 3 eV on Cu)", "before_relaxation": {"source": "a calculated one from the Alexandria database", "space_group": "Cc", "cell": {"a": 10.63, "b": 7.465, "c": 10.527, "beta": 102.76}, "sites": [["Cu", "4a", 0, 0.0084, 0], ["Pd", "4a", 0.0029, 0.3372, 0.2443], ["Pd", "4a", 0.1919, 0.2616, 0.8169], ["Pd", "4a", 0.3606, 0.2943, 0.175], ["F", "4a", 0.0568, 0.166, 0.6605], ["F", "4a", 0.0671, 0.1497, 0.3861], ["F", "4a", 0.0808, 0.4585, 0.8628], ["F", "4a", 0.1723, 0.2722, 0.1741], ["F", "4a", 0.3187, 0.0836, 0.7887], ["F", "4a", 0.3217, 0.3365, 0.9751], ["F", "4a", 0.4167, 0.3258, 0.3679], ["F", "4a", 0.4233, 0.3617, 0.6238], ["F", "4a", 0.4431, 0.0143, 0.1086]]}}, "values": {"formation_energy_eV_per_atom": -1.413, "energy_above_hull_meV_per_atom": 140, "band_gap_eV": 0.87, "gap_is_direct": false, "least_direct_gap_eV": 0.9, "density_g_per_cm3": 4.84, "volume_Å3_per_atom": 14.63, "magnetic_order": "antiferromagnetic", "kind_of_order_is_decided_in_this_method": true, "net_moment_μB_per_formula_unit": 0.0, "dimensions_of_bonding": 3, "is_polar": true, "nearest_neighbours_Å": {"Cu–F": 1.89, "Pd–F": 1.89}, "neighbours": {"Cu": "6 F (5 at 1.89 to 2.22 and 1 at 2.72 Å)", "Pd1": "6 F at 1.89 to 2.22 Å [PdF₆ octahedron, uneven bonds, angles 81 to 104°]", "Pd2": "4 F at 1.93 to 2.03 Å [PdF₄ square, angles 86 to 96°]", "Pd3": "6 F (4 at 1.98 to 2.10 and 2 at 2.52 to 2.66 Å) [1 more F at 2.92 Å]", "F1 and F6": "2 Pd at 1.96 to 2.10 Å and 1 Cu at 2.03 to 2.22 Å", "F2 and F7": "1 Cu at 1.89 Å and 1 Pd at 1.99 to 2.04 Å (Cu–F–Pd 138 to 140°)", "F3": "2 Pd at 1.99 Å (127° apart)", "F4": "2 Pd at 1.98 and 2.18 Å (143° apart) and 1 Cu at 2.72 Å", "F5": "2 Pd at 1.93 and 2.22 Å (118° apart)", "F8": "1 Cu at 1.91 Å and 2 Pd at 1.98 and 2.66 Å", "F9": "2 Pd at 1.89 and 2.52 Å (112° apart)"}, "shortest_distances_of_other_pairs_Å": {"Cu–Pd": 3.03, "Pd–Pd": 3.49}, "lowest_mixture_of_other_formulas": [{"formula": "PdF2", "space_group": "Pa-3", "share_of_atoms": 0.462, "formation_energy_eV_per_atom": -1.426, "structure_is_from": "the Materials Project"}, {"formula": "PdF3", "space_group": "R-3", "share_of_atoms": 0.308, "formation_energy_eV_per_atom": -1.499, "structure_is_from": "our own calculations"}, {"formula": "CuF2", "space_group": "P2_1/c", "share_of_atoms": 0.231, "formation_energy_eV_per_atom": -1.878, "structure_is_from": "the Materials Project"}], "energy_above_that_mixture_meV_per_atom": 140}, "notes_on_the_results": {"notes": ["DFT reaches this structure both by itself and after a learned potential has taken the relaxation's first steps. No distortion of lower symmetry was looked for, except any that an order of spins or orbitals brings, so the crystal may be unstable against one.", "Through its 6 F, Cu shares a face with 1 Pd, an edge with 1 Pd, and corners with 5 Pd. Through its 6 F, Pd1 shares an edge with 1 Cu, and corners with 1 Cu and 5 Pd (Pd–F–Pd 112 to 143°). Through its 4 F, Pd2 shares corners with 2 Cu and 4 Pd (Pd–F–Pd 116 to 136°). Through its 6 F, Pd3 shares a face with 1 Cu, and corners with 2 Cu and 5 Pd (Pd–F–Pd 112 to 143°).", "The PdF₂ in the mixture lies 2 meV per atom below its usual form, which is in space group P4_2/mnm (COD 2310524).", "Occupations of the d shells' natural orbitals, out of 1 for each spin, with U = 3 eV on Cu: Cu, majority 1.00, 0.99 × 4 and minority 1.00, 0.99 × 2, 0.98, 0.25.", "The electrons with a U may settle in several states, and this is the lowest that a search found in this cell.", "The crystal has moments on Pd, which has no U, and in our tests on such compounds the gap in r²SCAN+U was typically a third of HSE06's."]}, "run_times": {"relaxation_and_ground_state": ["The learned potential PET-MAD, first guess at the structure, which DFT may not use (26 atoms): 16 s on 4 vCPUs (AMD EPYC).", "r²SCAN+U single point, 22 runs (spin-polarised): from 12 s (26 atoms, 30 k-points, light settings) to 1.7 min (52 atoms, 54 k-points) on 16 vCPUs (AMD EPYC), summing to 12 min.", "r²SCAN+U single point (26 atoms, 30 k-points, light settings): 23 s on 4 vCPUs (AMD EPYC).", "r²SCAN+U search for the lowest filling of the orbitals, 2 runs (26 atoms, 9 k-points, spin-polarised, light settings): 3.7 to 9.8 min each on 4 vCPUs (AMD EPYC).", "r²SCAN+U search for the lowest filling of the orbitals (52 atoms, 6 k-points, spin-polarised, light settings): 42 s on 16 vCPUs (AMD EPYC).", "r²SCAN+U relaxation, 3 runs (spin-polarised): from 32 s (26 atoms, 30 k-points, 8 steps) to 1.7 min (52 atoms, 24 k-points, 10 steps) on 16 vCPUs (AMD EPYC), summing to 3.5 min.", "r²SCAN+U single point with band energies, 3 runs (52 atoms, 54 k-points, spin-polarised): from 2.1 min (bands at 15 k-points) to 5.2 min (bands at 85 k-points) on 16 vCPUs (AMD EPYC), summing to 9.7 min.", "Together these used 7.8 vCPU-hours."]}}